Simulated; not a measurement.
{"formula": "CaAg2Ge", "space_group": "P4/nmm", "property": "optical response and colour of a metal", "method": {"name": "r²SCAN", "program": "dft", "known_error": "In our tests on 21 metals, its reflectance near 633 nm missed the measured one by 4 percentage points in the median, but by 19 to 28 in copper, TiN and AuAl₂, and in an earlier test by 38 in VN."}, "notes": ["The spectrum is that of independent particles, without local fields or spin–orbit coupling. The free electrons' damping isn't calculated, but taken as 0.1 eV. The transitions between bands are smeared by 0.1 eV, and their lifetimes, which would smooth peaks and dips, are left out.", "A reflectance is a flat surface's at normal incidence, and the colour is that of its mirror reflection in daylight. They and ε are means over polarisations. The film is free-standing and has that mean ε, and the sunlight is AM1.5G. The sphere is far smaller than the wavelength, and a value for a range is a mean over photon energy.", "r²SCAN puts the filled d bands of Ag too high, so any transitions from them begin too low, in a true metal by some tenths of an eV."], "caution": "Some of these results are doubtful; see the notes after them.", "structure": {"origin_choice": 2, "cell": {"a": 5.755, "c": 5.466}, "sites": [["Ca", "2a", 0.75, 0.25, 0], ["Ag", "4e", 0, 0, 0.5], ["Ge", "2c", 0.25, 0.25, 0.1972]], "relaxed_in": "r²SCAN", "starting_structure": "a calculated one from the Alexandria database"}, "values": {"unscreened_plasma_energy_of_free_electrons_eV": null, "polarisation_of_plasmon_and_onset": "none, as they are those of the mean ε", "lowest_plasmon_eV": null, "interband_onset_eV": 0.34, "reflectance_percent": {"450 nm": 63, "550 nm": 61, "633 nm": 62, "650 nm": 62}, "permittivity_at_633_nm": {"ε1": -0.55, "ε2": 33}, "interband_ε2": {"0.5 eV": 5.1, "0.75 eV": 10, "1 eV": 11, "1.25 eV": 18, "1.5 eV": 31, "2 eV": 32, "3 eV": 9.0, "5 eV": 5.6}, "plasmonic_quality_−ε1/ε2_at_633_nm": 0.02, "colour_CIELAB": {"L*": 82, "a*": 1, "b*": -1, "C*": 2}, "sunlight_absorbed_by_an_opaque_piece_percent": 44, "daylight_through_a_10_nm_film_percent": 18, "width_of_hyperbolic_range_eV": 0.0, "absorption_of_a_small_sphere_in_water_um2_per_um3": {"400 to 700 nm": 16, "700 to 1350 nm": 2.2}, "mean_interband_ε2_from_800_to_2500_nm": 15}, "ground_state": {"method": "r²SCAN", "program": "dft", "energy_above_hull_meV_per_atom": 67, "magnetic_order": "none"}, "notes_on_the_results": {"notes": ["In this method it is a semimetal, whose few free carriers depend on how the Fermi level is smeared. Their plasma energy comes out about 1.1 eV (1.3 across c and 0.5 along c), which is too rough to count as a value, and the plasmon gets none either.", "Up to 8 eV, the mean ε₂ of the transitions between bands has local peaks of 39 at 1.8 eV and 5.7 at 5.0 eV. It first reaches 1 at 0.34 eV.", "At 633 nm, by axis, ε is −1.4 + 31i across c and 1.1 + 37i along c.", "Between 0.5 and 5 eV, a small sphere of it in water absorbs with its most prominent peak at 3.99 eV, where its cross-section for each volume is 86 μm² per μm³ and ε is −1.6 + 3.7i for the polarisation that absorbs most. The sphere's plasmon needs ε₁ near −3.5 and a small ε₂.", "From 4.95 eV to 6.03 eV, ε₁ is negative for one polarisation and positive for another, and that is the widest of several such stretches. But to count as hyperbolic it has to be larger in size than ε₂ in both, and no such range is 0.05 eV wide. Within that stretch it comes nearest at 5.64 eV, where ε is −1.3 + 5.1i across c and 0.88 + 4.3i along c."]}, "run_times": {"this_property": ["r²SCAN single point with independent-particle optics (8 atoms, 320 k-points, 80-point k-mesh for the optics, 125 bands, k·p interpolation between the k-points): 70 s on 4 vCPUs (AMD EPYC)."]}}